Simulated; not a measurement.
{"fragment": "Ru(acac)(CO)2", "formula": "RuC7H7O4", "abbreviations": {"acac": "acetylacetonate, C5H7O2"}, "face": "RuAl(110)", "about": "Part of a network of reactions for the thermal atomic layer deposition of RuAl on itself. The slab was cut from the crystal at rev-vdW-DF2's lattice (a = 2.993 Å), and is 6.3 Å thick, with its lowest 50% of atoms held and Al and Ru outermost. In rev-vdW-DF2 its surface energy is 42% above that of the lowest face that was tried, (100), at chemical potentials midway between those of the film's equilibria with its two neighbouring solids. In rev-vdW-DF2's tests of this slab with Cl, CO and an adatom, a finer k-mesh than the energies' moved an energy of adsorption by up to 0.007 eV (0.4%), a wider cell (where the site was the same) by 0.01 eV (0.6%), and more held layers by 0.05 eV (2.7%), where the percentages are of those energies' mean size. The clean slab has no moment in rev-vdW-DF2, but r²SCAN+rVV10 has a magnetic state that is 1 meV an atom lower, which isn't used.", "method": "Plane-wave PAW DFT. rev-vdW-DF2 made the structures and vibrations, from starts that learned potentials proposed, and r²SCAN+rVV10, optB88-vdW and RPBE are single points on those structures. optB88-vdW is close kin to rev-vdW-DF2, so their agreement shows little, and RPBE has no dispersion, so it binds large fragments too weakly. A star marks what is adsorbed. Each fragment is alone in its cell on a clean face, where a film that grows is crowded and rough. Energies are electronic, with no zero-point energy unless they say so. The slab is Al56Ru56, with its lowest 56 atoms held, in a cell of 1.77 nm² by 25 Å, with a dipole correction. Its k-mesh is 2×2 shifted for structures and 3×3 shifted for energies, which are extrapolated from a Gaussian smearing of 0.2 eV. Each energy had a search for lower electronic states. rev-vdW-DF2's also tested for a magnet, and the other methods have spin only where it found one. Free molecules and solids were relaxed in rev-vdW-DF2 too, in cells and meshes of their own, and each method has one cutoff for them and the slab. Atoms count as bonded within 1.22 times the sum of their covalent radii plus 0.1 Å, and hollows of different stacking aren't told apart. Wavenumbers are with the slab held still, so by the reduced mass the stretch of a bond to one of its atoms is too low, by up to about half where that atom is much the lighter.", "search": "The learned potential PET-MAD relaxed 112 starts, which were made by docking it at random sites. It then tried 96 changes to the lowest. Another learned potential relaxed 144 more starts. DFT relaxed 4 of the proposed structures.", "known_errors": ["Against 9 binding energies of H, O and small molecules on Ru, Rh and Ir, derived from measurements, the mean absolute error was 0.33 eV (29% of the mean size) in rev-vdW-DF2, 0.49 (43%) in r²SCAN+rVV10, 0.33 (29%) in optB88-vdW and 0.29 (25%) in RPBE. In rev-vdW-DF2, all of them were too strong. RPBE's error is mostly that of NH₃ and two alkanes, which it binds too weakly or not at all. In rev-vdW-DF2, 7 differences between them of over 0.2 eV (0.61 on average) were 25% off, and 100% had the right sign. So rev-vdW-DF2 missed our pass mark (0.2 eV and 25%, with differences under 50% off and 85% right in sign). Trends between faces are barely tested. No measured case had a halogen, a precursor or a large ligand, or was on Mo or a compound.", "In all 26 whole reactions that were checked against tabulated enthalpies (of metal halides, carbonyls and RuO₄), all four methods put the way from the gaseous precursor to the film too far uphill, by a mean 1.6 to 1.9 eV a molecule (47% to 57% of the mean size). Their spread doesn't show this error, and how it's shared among the steps is unknown.", "A random 75 early fragments were searched again, about three times as hard and from another seed. In rev-vdW-DF2 that found a state over 0.1 eV lower (3% of a mean formation energy) in 6 of them, by at most 0.8 eV. The larger ones among them had had about 50 to 65 starts on PET-MAD, where later ones have 112."], "first_starts_that_became_something_else_on_PET-MAD": {"Ru(acac)(CO)* + CO*": 4, "Ru(CH3C(O)CHC(CH2)O)(CO)2* + H*": 1}, "formation_energy_eV": {"reaction": "Ru(solid) + 7 CH4(g) + 4 H2O(g) → Ru(acac)(CO)2* + 14.5 H2(g)", "rev-vdW-DF2": 6.32, "r²SCAN+rVV10": 7.22, "optB88-vdW": 5.98, "RPBE": 9.34, "range": "3.36 eV, 47% of their mean size (1.24 eV without RPBE)", "signs": "agree"}, "in_rev-vdW-DF2": {"bonded": "Ru to 1 Al and 2 Ru; C to 1 Ru (×4); O to 1 Ru", "bonds_to_the_slab_Å": {"Ru1–Al(s)": [2.37], "Ru1–Ru(s)": [2.69, 2.76], "C6–Ru(s)": [2.19], "O7–Ru(s)": [2.25], "C8–Ru(s)": [2.25], "C16–Ru(s)": [2.05], "C18–Ru(s)": [1.98]}, "own_bonds_Å": {"C2–C6": 1.52, "Ru1–O7": 2.23, "C6–O7": 1.34, "C6–C8": 1.49, "C8–C10": 1.44, "C10–C11": 1.51, "Ru1–O15": 2.04, "C10–O15": 1.28, "Ru1–C16": 1.99, "C16–O17": 1.19, "Ru1–C18": 2.04, "C18–O19": 1.19}, "bader_charge_e": -1.32, "bader_charges_e": {"Ru1": 0.32, "C2": 0.03, "C6": 0.51, "O7": -1.07, "C8": -0.15, "C10": 0.73, "C11": 0.02, "O15": -1.1, "C16": 0.72, "O17": -1.09, "C18": 0.69, "O19": -1.09}, "work_function_eV": {"clean": 4.91, "with_it": 4.95}, "d_band_centre_of_the_bonded_atoms_when_clean_eV": -0.83, "largest_move_of_a_slab_atom_Å": 0.21, "wavenumbers_cm-1": "52 62 74 81 85 96 146 155 167 172 189 205 215 227 241 256 277 304 360 384 401 409 429 434 452 474 479 534 581 645 800 859 912 964 987 994 1000 1116 1182 1253 1341 1343 1371 1399 1413 1417 1421 1436 1753 1769 2908 2936 2992 3007 3013 3032 3047", "poses_and_their_eV_above_it_on_the_structures_mesh": [["Ru to 1 Al and 2 Ru; C to 1 Ru (×4); O to 1 Ru", 0.0], ["Ru to 1 Al and 2 Ru; C to 1 Ru (×4); H to 1 Ru; O to 1 Al", 0.07], ["Ru to 2 Al and 2 Ru; C to 1 Ru (×3); O to 1 Al; O to 1 Ru", 0.22], ["Ru to 2 Al and 2 Ru; O to 1 Ru; C to 1 Ru (×3); O to 1 Al", 0.22]], "structure_Å": "Ru1 0.00 0.00 2.01; C2 3.52 -2.35 3.17; H3 3.16 -2.21 4.20; H4 4.34 -1.64 2.99; H5 3.90 -3.38 3.07; C6 2.37 -2.08 2.22; O7 2.09 -0.78 2.05; C8 1.28 -3.10 2.21; H9 1.66 -4.09 2.47; C10 0.00 -2.86 2.83; C11 -0.75 -3.99 3.47; H12 -1.83 -3.90 3.28; H13 -0.60 -3.93 4.56; H14 -0.39 -4.97 3.12; O15 -0.50 -1.69 3.03; C16 -1.91 0.52 2.16; O17 -2.66 0.80 3.03; C18 0.73 1.90 2.06; O19 1.06 2.49 3.03; Al(s) 0.53 -0.76 -0.17; Ru(s) 0.54 1.91 0.08; Ru(s) -1.92 0.21 0.13; Ru(s) 3.00 -1.62 0.17; Ru(s) 0.57 -3.35 0.09"}, "run_times": ["a search for a fragment's poses with the learned potential PET-MAD (131 atoms): 1,912 s on 16 vCPUs (Intel Xeon).", "relaxations with a learned potential, and not DFT (131 atoms): 23 s on one shared H100.", "rev-vdW-DF2 relaxation of a slab, 5 runs (112 to 131 atoms): 59 to 1,028 s each on 16 vCPUs (AMD EPYC, Intel Xeon).", "rev-vdW-DF2 single point on a slab, with a search for lower electronic states, 4 runs (112 to 131 atoms): 43 to 1,091 s each on 16 vCPUs (AMD EPYC, Intel Xeon).", "r²SCAN+rVV10 single point on a slab, with a search for lower electronic states, 2 runs (112 to 131 atoms): 177 to 193 s each on 16 vCPUs (AMD EPYC).", "optB88-vdW single point on a slab, with a search for lower electronic states, 2 runs (112 to 131 atoms): 243 to 302 s each on 16 vCPUs (Intel Xeon).", "RPBE single point on a slab, with a search for lower electronic states, 2 runs (112 to 131 atoms): 62 to 69 s each on 16 vCPUs (AMD EPYC).", "rev-vdW-DF2 force constants of an adsorbate by finite differences in the DFT code, 4 runs (131 atoms): 766 to 1,670 s each on 16 vCPUs (AMD EPYC, Intel Xeon)."]}